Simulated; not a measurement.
{"formula": "Rh5Cu5B2", "space_group": "F-43m", "property": "relaxed structure and formation energy", "method": {"name": "r²SCAN", "program": "dft", "known_error": "On alloys and other crystals with few anions or none in our tests, it missed measured formation enthalpies by 0.05 eV per atom and volumes by 1.5% on average. Its competing phases and elements may have used any of our builds. Put on one zero, their energies agreed within 0.13 meV per atom in nine of ten, but about one magnetic run in fifty ended in another state."}, "notes": ["A learned potential took the relaxation's first steps, and DFT finished it. No distortion of lower symmetry was looked for, except any that an order of spins or orbitals brings, so the crystal may be unstable against one.", "The hull is built from a list of measured and predicted phases of these elements, in the same method. Most of those were relaxed by a learned potential and then loosely by DFT, which in a few left the potential's cell as it was.", "In our tests the cohesive energies of 22 transition metals missed by 0.4 eV per atom on average, and a compound carries its elements' errors in proportion.", "The states at the Fermi level are averaged over about 0.1 eV.", "A label such as Rh1 counts that element's sites, in the structure's order.", "The formation energy is relative to fcc Rh, fcc Cu and α-rhombohedral B.", "Our list of phases has no other structure of this formula, so none was compared."], "values": {"formation_energy_eV_per_atom": -0.168, "energy_above_hull_meV_per_atom": 1, "cohesive_energy_eV_per_atom": 5.09, "band_gap_eV": 0.0, "states_at_fermi_level_per_eV_per_atom": 0.48, "unenhanced_sommerfeld_coefficient_mJ_per_K2_per_mol_of_atoms": 1.13, "density_g_per_cm3": 10.14, "volume_Å3_per_atom": 11.65, "magnetic_order": "none", "dimensions_of_bonding": 3, "is_polar": false, "nearest_neighbours_Å": {"Rh–B": 2.13, "Cu–Cu": 2.44}, "neighbours": {"Rh1": "3 B at 2.13 Å, 6 Cu (3 at 2.68 and 3 at 2.74 Å) and 6 Rh (3 at 2.78 and 3 at 2.81 Å)", "Rh2": "2 B at 2.14 Å (152° apart), 6 Cu (2 at 2.64 and 4 at 2.77 Å) and 6 Rh (2 at 2.78 and 4 at 2.80 Å)", "Cu1": "6 Cu (3 at 2.44 and 3 at 2.46 Å) and 6 Rh (3 at 2.64 and 3 at 2.68 Å) [icosahedron]", "Cu2": "6 Cu (2 at 2.44 and 4 at 2.60 Å), 2 B at 2.74 Å and 6 Rh (2 at 2.74 and 4 at 2.77 Å)", "B": "6 Rh (3 at 2.13 and 3 at 2.14 Å) and 3 Cu at 2.74 Å [BRh₆ trigonal prism]"}, "lowest_mixture_of_other_formulas": [{"formula": "Rh2CuB", "space_group": "Cmcm", "share_of_atoms": 0.667, "formation_energy_eV_per_atom": -0.254, "structure_is_from": "Alexandria"}, {"formula": "Cu", "share_of_atoms": 0.25}, {"formula": "Rh", "share_of_atoms": 0.083}], "energy_above_that_mixture_meV_per_atom": 1}, "structure": {"cell": {"a": 10.379}, "sites": [["Rh", "16e", 0.1544, 0.1544, 0.1544], ["Rh", "24f", 0.3093, 0, 0], ["Cu", "16e", 0.9163, 0.9163, 0.9163], ["Cu", "24g", 0.5729, 0.25, 0.25], ["B", "16e", 0.3587, 0.3587, 0.3587]], "relaxed_in": "r²SCAN", "before_relaxation": {"source": "a guess, made by putting other elements into another crystal's structure, and relaxing or resizing it with learned potentials", "space_group": "F-43m", "cell": {"a": 10.386}, "sites": [["Rh", "16e", 0.1539, 0.1539, 0.1539], ["Rh", "24f", 0.3103, 0, 0], ["Cu", "16e", 0.9165, 0.9165, 0.9165], ["Cu", "24g", 0.5746, 0.25, 0.25], ["B", "16e", 0.358, 0.358, 0.358]]}}, "notes_on_the_results": {"notes": ["The relaxed crystal is itself among the listed phases, one built by analogy with a form of Pd₅Cu₅B₂.", "No lower state came from starting with parallel or opposed spins."]}, "run_times": {"relaxation_and_ground_state": ["The learned potential PET-MAD, first guess at the structure, which DFT may not use (24 atoms): 13 s on 4 vCPUs (AMD EPYC).", "r²SCAN single point, 7 runs (24 atoms): from 26 s (128 k-points, light settings) to 50 s (5×5×5 k-mesh, spin-polarised, light settings) on 4 vCPUs (Intel Xeon), summing to 4.3 min.", "r²SCAN single point, 5 runs (spin-polarised, light settings): from 26 s (24 atoms, 5×5×5 k-mesh) to 93 s (48 atoms, 64 k-points) on 16 vCPUs (Intel Xeon), summing to 5.2 min.", "r²SCAN relaxation (24 atoms, 4×4×4 k-mesh, 4 steps): 27 s on 4 vCPUs (Intel Xeon).", "r²SCAN relaxation (24 atoms, 5×5×5 k-mesh, 4 steps): 20 s on 16 vCPUs (Intel Xeon).", "r²SCAN single point with band energies (24 atoms, 6×6×6 k-mesh, bands at 47 k-points): 23 s on 16 vCPUs (Intel Xeon).", "Together these used 1.9 vCPU-hours."]}}